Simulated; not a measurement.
{"formula": "Mg3Rh2Ga4", "space_group": "C2/m", "property": "orbital make-up of the electronic states", "method": {"name": "r²SCAN, with Löwdin's projections of the states", "program": "our DFT code", "known_error": "In our tests on 61 crystals, our DFT code and VASP agreed within 0.05 eV on a centre and 1 point on a share nine times in ten, but another choice of orbitals often changes a share by 10 to 60% of itself, and typically moves a centre by 0.1 eV, or by 0.3 for an early metal's d and 0.7 for a metal's p."}, "notes": ["Our DFT code projects the states on free atoms' orbitals, made orthogonal by Löwdin's method, and our own script averages over energy, so counts and shares are approximate.", "A shell's centre is the mean energy of the middle 80% of its filled states, over all its element's atoms, and its marks are the means around their 10% and 90% points. Its count includes its share of the bonds, so a formally empty shell has one too.", "Energies are from the Fermi level, and states are counted down to −12 eV, or −17 for Ga 4s and Ga 4p. A shell may have gaps between its marks, so its centre is a mean and needn't be a level. Weight in a distant band can pull a mark far out, and the centre too.", "Densities of states are of both spins, and are converged to about 5%, except beside narrow peaks and in dips. Those at the Fermi level are averaged over about 0.1 eV, so beside a steep edge they take in its tail.", "The rest of the states lies in shells that aren't named, such as most elements' outer s, or in no orbital, as between the atoms. Most metals' empty p shells aren't projected on, so their neighbours' counts and shares take in part of that weight."], "structure": {"cell": {"a": 9.69, "b": 4.312, "c": 7.348, "beta": 106.2}, "sites": [["Mg", "2a", 0, 0, 0], ["Mg", "4i", 0.4583, 0, 0.6779], ["Rh", "4i", 0.2481, 0, 0.2645], ["Ga", "4i", 0.1471, 0, 0.5624], ["Ga", "4i", 0.3051, 0, 0.9414]], "relaxed_in": "r²SCAN", "starting_structure": "a calculated one from the Open Quantum Materials Database"}, "values": {"filled_shells": {"Rh 4d": {"electrons_per_atom": 8.6, "centre_eV": -2.75, "lower_mark_eV": -4.6, "upper_mark_eV": -1.3}, "Ga 4s": {"electrons_per_atom": 1.2, "centre_eV": -6.99, "lower_mark_eV": -9.7, "upper_mark_eV": -2.5}, "Ga 4p": {"electrons_per_atom": 2.6, "centre_eV": -3.57, "lower_mark_eV": -7.6, "upper_mark_eV": -0.7}}, "states_at_the_fermi_level_per_eV_per_atom": 0.35, "mean_states_per_eV_per_atom_in_ranges_from_the_fermi_level": {"−1.5 to 0 eV": 0.37, "−0.3 to 0 eV": 0.37, "0 to 0.3 eV": 0.32, "0 to 1.5 eV": 0.27}, "shares_at_the_fermi_level_percent": {"Ga 4p": 49, "Rh 4d": 29, "Ga 4s": 6, "the rest": 16}, "states_at_the_fermi_level_per_eV_per_atom_of_its_element": {"Rh 4d": 0.46, "Ga 4s": 0.048, "Ga 4p": 0.39}}, "ground_state": {"method": "r²SCAN", "program": "our DFT code", "energy_above_hull_meV_per_atom": 27, "magnetic_order": "none"}, "notes_on_the_results": {"notes": ["Within 1.5 eV of the Fermi level the density of states, per eV and atom and averaged over about 0.1 eV, is highest (0.46) at the lower end of that range. Within 1.5 eV of the Fermi level it is lowest (0.22) at +1.15 eV."]}, "run_times": {"this_property": ["Our DFT code, r²SCAN single point with density of states (9 atoms, 405 k-points, 2,890-point k-mesh for the density of states): 39 s on 16 vCPUs (AMD EPYC)."]}}